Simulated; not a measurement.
{"formula": "AgAlSiSe4", "space_group": "I-4", "property": "Seebeck coefficient against doping and temperature", "of": {"carriers": "electrons"}, "method": {"name": "Boltzmann equation at a constant relaxation time, on HSE06's bands with spin–orbit coupling, as our own script fitted them to its levels and r²SCAN's", "program": "The DFT code and BoltzTraP2 26.3.1", "known_error": "In our only tests with gaps over 1 eV in r²SCAN, on three oxides and TiCoSb, whose gaps reach 2.2 eV, it fell short of all 14 measured coefficients, typically by a third."}, "notes": ["BoltzTraP2 interpolated the bands from 270 k-points that symmetry leaves distinct, and misses further points near the edges by about 1 meV.", "Each mass is that of one parabolic band with as many electrons and the same conductivity or Seebeck coefficient.", "The values without an axis are for grains of all orientations side by side.", "While one sign of carrier conducts, the coefficient depends on how the relaxation time changes with energy, and not on its length. The second set of values has scattering in proportion to the density of states, which in doped crystals missed measurements by more, nearly always falling short, and sometimes had the wrong sign.", "Doping only moves the Fermi level in the static crystal's bands, which is crude at 10²¹ per cm³. Phonon drag and polarons are left out, and whether the crystal can be so doped or so heated isn't calculated.", "The remaining notes are on the crystal's structure and ground state.", "r²SCAN+rVV10 puts Cu's and Ag's filled d levels too high, so such a compound's gap is typically 0.6 to 1.1 eV too narrow, and can close."], "values": {"net_doping_per_cm3": [1e+18, 1e+19, 1e+20, 1e+21], "seebeck_coefficient_microvolt_per_K": {"300 K": [-329, -150, -69, -43], "600 K": [-448, -261, -134, -80], "900 K": [-549, -357, -201, -111]}, "seebeck_coefficient_with_scattering_by_density_of_states_microvolt_per_K": {"300 K": [-274, -102, 20, 9], "600 K": [-361, -170, -17, 11], "900 K": [-428, -233, -63, 7]}, "seebeck_coefficient_by_axis_microvolt_per_K": {"a": {"300 K": [-327, -148, -60, -44], "600 K": [-440, -251, -122, -84], "900 K": [-536, -344, -189, -115]}, "c": {"300 K": [-337, -161, -99, -40], "600 K": [-487, -302, -171, -74], "900 K": [-593, -400, -232, -104]}}, "conductivity_over_relaxation_time_1e18_per_ohm_m_s": {"300 K": [0.11, 1.0, 7.6, 42], "600 K": [0.091, 0.88, 6.8, 40], "900 K": [0.071, 0.69, 5.9, 37]}, "conductivity_over_relaxation_time_by_axis_1e18_per_ohm_m_s": {"a": {"300 K": [0.14, 1.3, 8.8, 41], "600 K": [0.11, 1.1, 7.7, 40], "900 K": [0.082, 0.8, 6.4, 38]}, "c": {"300 K": [0.051, 0.5, 5.3, 44], "600 K": [0.051, 0.51, 5.2, 41], "900 K": [0.049, 0.48, 4.7, 36]}}, "fermi_level_above_the_conduction_band_bottom_eV": {"300 K": [-0.03, 0.05, 0.21, 0.46], "600 K": [-0.13, 0.0, 0.17, 0.44], "900 K": [-0.27, -0.09, 0.12, 0.41]}, "conductivity_mass_in_electron_masses": {"300 K": [0.26, 0.27, 0.37, 0.67], "600 K": [0.31, 0.32, 0.41, 0.7], "900 K": [0.4, 0.41, 0.48, 0.75]}, "seebeck_mass_in_electron_masses": {"300 K": [0.28, 0.28, 0.51, 1.4], "600 K": [0.35, 0.37, 0.56, 1.4], "900 K": [0.51, 0.53, 0.69, 1.4]}, "highest_power_factor_over_relaxation_time_1e10_W_per_m_K2_s": {"300 K": 7.7, "600 K": 26, "900 K": 46}, "doping_at_that_power_factor_per_cm3": {"300 K": 1e+21, "600 K": 1e+21, "900 K": 1e+21}, "seebeck_coefficient_at_that_power_factor_microvolt_per_K": {"300 K": -43, "600 K": -80, "900 K": -111}, "with_a_coefficient_of_at_least_100_microvolt_per_K": {"highest_power_factor_over_relaxation_time_1e10_W_per_m_K2_s": {"300 K": 2.4, "600 K": 16}, "doping_at_that_power_factor_per_cm3": {"300 K": 2e+19, "600 K": 3e+20}, "seebeck_coefficient_at_that_power_factor_microvolt_per_K": {"300 K": -101, "600 K": -100}}, "gap_of_these_bands_eV": 2.93}, "structure": {"cell": {"a": 5.766, "c": 10.184}, "sites": [["Ag", "2a", 0, 0, 0], ["Al", "2c", 0, 0.5, 0.25], ["Si", "2b", 0, 0, 0.5], ["Se", "8g", 0.2166, 0.2304, 0.6354]], "relaxed_in": "r²SCAN+rVV10", "starting_structure": "a guess, made by putting other elements into a structure that a learned potential had relaxed, and scaling its cell"}, "ground_state": {"method": "r²SCAN+rVV10", "program": "dft", "energy_above_hull_meV_per_atom": 0, "magnetic_order": "none"}, "notes_on_the_results": {"notes": ["The bands are r²SCAN's, corrected by a fit to HSE06's own levels at 43 k-points. Near the edges the fit misses a point that is left out of it by about 2 meV, on average.", "The bands have a gap of 2.93 eV, against a gap of 2.39 eV in r²SCAN with spin–orbit coupling.", "Within 0.3 eV of their bottom, the conduction bands have minima at Γ (one valley) and at the zone-boundary point k = (0, 0, 1) (one valley, 0.18 eV higher). Here k is in the reciprocal axes of the conventional cell. Valleys with a barrier of under 15 meV between them count as one.", "The highest power factor is sought among the dopings of 10¹⁷ to 10²¹ per cm³ that give the coefficient the carriers' own sign, and leave the Fermi level within 0.5 eV of the gap. At 300, 600 and 900 K it is still rising at one of those limits. At 300 and 600 K its coefficient is under 100 μV/K in size, so the carriers' own conduction of heat would leave a poor thermoelectric."]}, "run_times": {"this_property": ["r²SCAN single point, 2 runs (7 atoms): 13 s (245 k-points) and 14 s (4×4×4 k-mesh) on 4 vCPUs (AMD EPYC).", "r²SCAN single point with band energies, 2 runs (7 atoms, 4×4×4 k-mesh): 12 s (bands at 19 k-points) and 20 s (bands at 63 k-points) on 4 vCPUs (AMD EPYC).", "r²SCAN+SOC single point with band energies, 5 runs (7 atoms, 4×4×4 k-mesh): from 12 s (bands at 22 k-points) to 26 s (bands at 113 k-points) on 16 vCPUs (AMD EPYC), summing to 88 s.", "r²SCAN+SOC single point with band energies, 2 runs (7 atoms, 4×4×4 k-mesh): 19 s (bands at 6 k-points) and 19 s (bands at 4 k-points) on 4 vCPUs (AMD EPYC).", "Gaussian-process model of a hybrid's correction to the bands, 3 runs: 2 to 3 s each on 4 vCPUs (AMD EPYC), summing to 7 s.", "HSE06+SOC single point with band energies, 2 runs (7 atoms, 3×3×3 k-mesh, light settings): 63 s (bands at 16 k-points) and 90 s (bands at 21 k-points) on 16 vCPUs (AMD EPYC).", "BoltzTraP2, band interpolation and Boltzmann transport (7 atoms, 14 bands, 270 irreducible k-points): 8 s on 4 vCPUs (AMD EPYC).", "BoltzTraP2, band interpolation and search for valleys (7 atoms, 14 bands, 270 irreducible k-points): 4 s on 4 vCPUs (AMD EPYC).", "Together these used 72 vCPU-minutes."]}}